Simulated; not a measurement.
{"formula": "ScGaTeO6", "space_group": "P-31c", "property": "effective masses", "method": {"name": "r²SCAN without spin–orbit coupling or phonons, as the bare bands' conductivity masses, averaged over each edge's carriers at 300 K", "program": "The DFT code and BoltzTraP2 26.3.1", "known_error": "We have no test on bands as narrow as its holes', whose masses depend strongly on the functional, and whose real carriers often hop as small polarons, while in our tests the electrons' masses of 12 semiconductors were 8% off HSE06's."}, "notes": ["A carrier's mass is the harmonic mean over directions.", "The distance to the next band is the least at one k-point, among the states within 0.1 eV of the edge.", "Coordinates of k are in the reciprocal axes of the conventional cell.", "The remaining notes are on the crystal's structure and ground state.", "The gap in r²SCAN is typically 20 to 30% too narrow, by our tests."], "values": {"electron_mass_mₑ": 1.3, "electron_masses_by_direction_mₑ": {"in the ab plane": 1.4, "along c": 1.2}, "electron_density_of_states_mass_mₑ": 2.8, "effective_density_of_conduction_states_at_300_K_per_cm3": 1.1e+20, "conduction_bottom_at": "M", "distance_to_the_next_conduction_band_eV": 0.5, "hole_mass_mₑ": 4.1, "hole_masses_by_direction_mₑ": {"in the ab plane": 6.8, "along c": 2.3}, "hole_density_of_states_mass_mₑ": 17, "effective_density_of_valence_states_at_300_K_per_cm3": 1.7e+21, "valence_top_at": "near k = (0.19, 0.17, 0.05)", "distance_to_the_next_valence_band_eV": 0.0}, "structure": {"cell": {"a": 5.038, "c": 9.15}, "sites": [["Sc", "2b", 0, 0, 0], ["Ga", "2c", "1/3", "2/3", 0.25], ["Te", "2d", "2/3", "1/3", 0.25], ["O", "12i", 0.0082, 0.3543, 0.6342]], "relaxed_in": "r²SCAN", "starting_structure": "a calculated one from the Alexandria database"}, "ground_state": {"method": "r²SCAN", "program": "dft", "energy_above_hull_meV_per_atom": 23, "magnetic_order": "none"}, "run_times": {"this_property": ["r²SCAN single point with band energies, 2 runs (18 atoms, 48 k-points): 8 s (bands at 1 k-point) and 13 s (bands at 40 k-points) on 4 vCPUs (AMD EPYC).", "r²SCAN single point with band energies, 4 runs (18 atoms, 48 k-points): from 16 s (bands at 260 k-points) to 21 s (bands at 320 k-points) on 16 vCPUs (AMD EPYC), summing to 74 s.", "BoltzTraP2, band interpolation and Boltzmann transport (18 atoms, 9 bands, 520 irreducible k-points): 9 s on 4 vCPUs (Intel Xeon).", "Together these used 22 vCPU-minutes."]}}